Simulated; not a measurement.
{"formula": "LaNiIr2", "space_group": "R-3m", "property": "Mössbauer parameters", "of": {"nucleus": "193Ir"}, "method": {"name": "r²SCAN", "program": "dft", "known_error": "These runs use's own PAW data, which differ from the ground state's."}, "notes": ["Spin–orbit coupling is left out, which can move the gradients at and beside Ir. In our tests it moved some heavy elements' by next to nothing, and Bi's in Bi₂Se₃ by over half."], "values": {"sites": {"Ir": {"isomer_shift_mm_per_s": 1.31, "quadrupole_splitting_mm_per_s": -3.94, "Vzz_1e21_V_per_m2": -25.5, "asymmetry": 0.08, "Vzz_axis": "at 45° to its shortest bond (to Ni)"}}}, "structure": {"cell": {"a": 5.355, "c": 25.125}, "sites": [["La", "3a", 0, 0, 0], ["La", "6c", 0, 0, 0.1401], ["Ni", "3b", 0, 0, 0.5], ["Ni", "6c", 0, 0, 0.3326], ["Ir", "18h", 0.1663, 0.8337, 0.4128]], "relaxed_in": "r²SCAN", "starting_structure": "a calculated one from the Alexandria database"}, "ground_state": {"method": "r²SCAN", "program": "dft", "energy_above_hull_meV_per_atom": 10, "magnetic_order": "none"}, "notes_on_the_results": {"notes": ["The parameters are for atoms at rest. Velocities are for the γ ray of 73 keV. The splitting has the sign of eQVzz, for the ground level's tabulated quadrupole moment Q of +751 mb (Stone, IAEA, INDC(NDS)-0833, 2021).", "By Löwdin's projections in the DFT code, Ir's d orbitals hold 8.00 electrons, and dxy + dx²−y² − (dxz + dyz)/2 − dz² is +0.24, with z along the axis of Vzz. These counts move charge from anions to cations, so they compare only between sites with like neighbours, and to about 0.03 electron. A positive imbalance makes Vzz more positive, but uneven p orbitals, which aren't counted, often outweigh it.", "The isomer shift is against Ir metal, from the density at the nucleus by a straight line that is fitted to the measured shifts of 7 sites. So few sites make the known error itself unsure, and five of them are complex ions, which we calculated in salts of our own choice."]}, "run_times": {"this_property": ["r²SCAN single point with electric field gradients (12 atoms, 864 k-points): 1.8 min on 4 vCPUs (Intel Xeon).", "r²SCAN single point with electric field gradients on a coarser k-mesh as a check (12 atoms, 500 k-points): 41 s on 4 vCPUs (Intel Xeon).", "r²SCAN single point (12 atoms, 500 k-points): 42 s on 4 vCPUs (AMD EPYC).", "Together these used 13 vCPU-minutes."]}}